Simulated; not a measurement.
{"title": "NH₃ forming from NH₂ and a neighbouring NH, on bare β-Mo₂N(001) (after 3 HF)", "sort": "an anion's removal by a neighbour's proton", "process": "chemical etching, by neutral molecules or atoms in a vacuum, with no ions, light or solvent", "equation": "*NH₂ + *NH → *N + NH₃(g)", "notation": "A star marks an atom that is bound to the rest of the solid, a dot a dangling bond, and (g) one molecule or atom in the gas.", "surface": "bare β-Mo₂N(001). The surface had already been through *Mo + *N + HF(g) → *Mo–F + *N–H. Then came *Mo + *NH + HF(g) → *Mo–F + *NH–H. Then came *Mo + *N + HF(g) → *Mo–F + *N–H. Each earlier step gave the lowest such product that a search found, whatever its barrier. Their halogens were then tried in other places nearby, which gave the lower form from which the energies count. Paths were sought from the form before that move.", "series": [{"series": "An anion takes a neighbour's proton and leaves (the earlier steps: 3 × HF)", "what_changes": "the surface and its site", "here": "bare β-Mo₂N(001); NH₂"}], "method": {"slab": "The slab was cut from the bulk crystal, with 4 atomic layers. The lowest 2 are held at the bulk's places. The best arrangements from annealing with the learned potential PET-MAD-S were at most 0.01 eV lower in DFT. For this record DFT relaxed all but the 48 held atoms of the slab's 102 (Mo₆₄N₃₂H₃F₃), in a periodic cell of 12.01 by 12.01 Å at 90° (1.44 nm²) that is 22.5 Å high.", "dft": "Plane-wave PAW DFT, with a cutoff of 570 eV (around which the plane waves fade out), a 3×3 mesh of k-points centred on Γ, Gaussian smearing of 0.2 eV and a dipole correction. Each gas is one molecule in a box, at the same cutoff. Structures were converged on r²SCAN+rVV10's own forces, to 0.03 eV/Å unless a doubt says otherwise, by our optimiser, in which a learned potential only chooses the next point. Each energy is then a single point with a search for lower electronic states, magnetic ones included. The values in rev-vdW-DF2 and RPBE are such single points on r²SCAN+rVV10's structures, and not those methods' own minima or saddles. RPBE has no dispersion term, so can put a state that dispersion binds, as it does a large adsorbed molecule, far too high.", "search": "Paths were searched with the potential PET-MAD (PET-MAD-S 1.6, learned from r²SCAN without spin), with D3(BJ) added. From 1 choice of reacting atoms it relaxed 144 poses with the bonds half made, tried to climb from 17 of them to saddles, and drove the bonds from 10 other starts, and found 27 paths, repeats included. 7 of the lowest paths were then tried in DFT. The record gives the lowest, preferring those without side reactions. Each saddle has a negative curvature in DFT, and was followed down on both sides. A lower path, or another reaction altogether, may exist. Beside those counts, a second search from 40 new starts, with another learned potential, offered DFT two further paths. The path that is given came from it. The lowest product was also sought by a second search, from new starts.", "zero_point_terms": "They are harmonic, from the vibrations of 17 atoms at and around the reacting bonds, with all the others held."}, "known_errors": ["This sort of step hasn't been checked against measurements. Where 17 saddles from the same search were set against experiments, mostly for small molecules on silicon and metals, r²SCAN+rVV10's energy from the gas was off by 0.38 eV on average (70% of their mean size), and too low in 16. In a related check of 14 measured bonds of H, O, Cl and I atoms to metals, r²SCAN+rVV10 overbound by a mean 12% (28% in the four with a halogen), where RPBE erred by 5%.", "In a random 44 steps with a whole barrier, a harder search from another seed moved that by a mean 0.04 eV (3%), and lowered no highest saddle by over 0.05 eV, but in two it found only a barrier 0.3 or 0.5 eV (5 or 48%) higher. Of eight with a partial or stray path, it lowered one by 1.05 eV (75% of those barriers' mean). Of 11 with no barrier, it gave a saddle in one. ", "Energies are electronic ones, extrapolated to no smearing, with no zero-point, thermal or entropy terms and no spin–orbit coupling. They hold for this slab and coverage, and the slab's size wasn't varied for this case.", "A surface that earlier steps prepared may not be in its lowest form. "], "doubts": ["Some of these results are doubtful; see the notes after them."], "reacting_bonds": {"mechanism_searched": "A proton moves from NH to NH₂, which leaves as NH₃.", "site_and_mechanism": "directly", "bonds_to_form": ["N81–H102"], "bonds_to_break": ["N88–H102"], "bonds_free_to_break_or_stay": ["N81–Mo80", "N81–Mo93"]}, "outcome": "Two saddles were found on the path.", "values": [{"quantity": "barrier, for a later part of the step", "definition": "The energy of saddle 2 less that of the surface before the step. It's the path's largest rise from a minimum to a later saddle. The path itself starts 0.23 eV above the latter, and no barrier between those two was calculated.", "eV": {"r²SCAN+rVV10": 1.98, "rev-vdW-DF2": 1.91, "RPBE": 2.08}, "agreement": "The slab's 2 methods with dispersion span 0.07 eV, or 4% of r²SCAN+rVV10's value.", "zero_point_term_to_add_eV": {"r²SCAN+rVV10": -0.17}}, {"quantity": "reverse barrier, for a part of the step", "definition": "The energy of saddle 2 less that of the path's end. It's the largest such rise on the way back from the path's end.", "eV": {"r²SCAN+rVV10": 1.58, "rev-vdW-DF2": 1.58, "RPBE": 1.69}, "agreement": "The slab's 2 methods with dispersion span 0.00 eV, or 0% of r²SCAN+rVV10's value.", "zero_point_term_to_add_eV": {"r²SCAN+rVV10": -0.2}}, {"quantity": "reaction energy", "definition": "The energy of the products apart less that of the surface before the step. It's negative where the step releases energy. The surface after was relaxed from this path's end, and may not be in its lowest form.", "eV": {"r²SCAN+rVV10": 1.69, "rev-vdW-DF2": 1.52, "RPBE": 0.99}, "agreement": "The slab's 2 methods with dispersion agree on the sign, and span 0.17 eV, or 10% of r²SCAN+rVV10's value. RPBE, without dispersion, has the same sign as r²SCAN+rVV10.", "zero_point_term_to_add_eV": {"r²SCAN+rVV10": -0.1}}, {"quantity": "reaction energy to the lowest product found", "definition": "The same equation's energy, to the lowest product of a separate search over sites and conformers, which a learned potential proposed and DFT relaxed. No path to that product was calculated. This case's series take this value. Its route or site: directly. In it Mo80 is bonded to F97, N84, Mo72, Mo56, Mo65 and Mo94; N88 is bonded to Mo92, Mo93, Mo79, Mo76 and Mo55; Mo93 is bonded to N64, N88, F101 and F97. The lowest product also has Mo55–N88, Mo77–F101, Mo80–F97, Mo93–F97, Mo93–F101 and Mo94–F99 formed, and Mo77–F99, Mo93–F99, Mo94–F97 and Mo96–F101 parted, which its energy includes.", "eV": {"r²SCAN+rVV10": 1.58, "rev-vdW-DF2": 1.43, "RPBE": 0.89}, "agreement": "The slab's 2 methods with dispersion agree on the sign, and span 0.15 eV, or 9% of r²SCAN+rVV10's value. RPBE, without dispersion, has the same sign as r²SCAN+rVV10."}, {"quantity": "reaction energy before anything leaves", "definition": "The energy of the path's end less that of the surface before the step.", "eV": {"r²SCAN+rVV10": 0.4, "rev-vdW-DF2": 0.33, "RPBE": 0.39}, "agreement": "The slab's 2 methods with dispersion agree on the sign, and span 0.07 eV, or 18% of r²SCAN+rVV10's value. RPBE, without dispersion, has the same sign as r²SCAN+rVV10.", "zero_point_term_to_add_eV": {"r²SCAN+rVV10": 0.04}}, {"quantity": "desorption energy of what leaves", "definition": "The energy of the products apart less that of the path's end. It includes the surface's relaxation afterwards, and no barrier to it was searched for.", "eV": {"r²SCAN+rVV10": 1.3, "rev-vdW-DF2": 1.18, "RPBE": 0.6}, "agreement": "The slab's 2 methods with dispersion agree on the sign, and span 0.12 eV, or 9% of r²SCAN+rVV10's value. RPBE, without dispersion, has the same sign as r²SCAN+rVV10.", "zero_point_term_to_add_eV": {"r²SCAN+rVV10": -0.13}}], "notes": ["In rev-vdW-DF2 the atoms' moments differ much from r²SCAN+rVV10's in the surface before the step, saddle 1, saddle 2, the path's end and the surface after the step.", "In RPBE the atoms' moments differ much from r²SCAN+rVV10's in the surface before the step, saddle 1, saddle 2, the path's end and the surface after the step."], "states": {"about": "All of these are r²SCAN+rVV10's, unless a key names another method. An atom's number is its place in the cell, and a bonded neighbour is any atom within about 1.3 times the sum of the covalent radii, which at a saddle can be a mere contact. Energies count from the surface before the step, with any arriving gas far away. An imaginary wavenumber is from DFT's curvature along a direction that the optimiser's model gave, so its size is a lower limit. Stiff vibrations are the harmonic ones above 1300 cm⁻¹, of the atoms around the reacting bonds alone. Atoms' moments are Hirshfeld's. Where a molecule has no bound empty level, its LUMO is a state of its box. A d band's centre is taken from 10 eV below the Fermi level to 5 eV above. The dipole is the whole cell's, and is positive where its positive end is on top.", "in_order": [{"state": "the surface before the step", "is": "a minimum", "energy_eV": 0.0, "lengths_Å": {"N81–H102": 3.49, "N88–H102": 1.03, "N81–Mo80": 2.11, "N81–Mo93": 2.21}, "stiff_vibrations_per_cm": [1534, 3326, 3401, 3496], "bonded_neighbours_Å": {"Mo80": "N81 2.11, N84 2.29, Mo72 2.53, Mo56 2.61, Mo65 2.77, Mo94 3.27", "N81": "H98 1.02, H100 1.02, Mo80 2.11, Mo93 2.21", "N88": "H102 1.03, Mo92 2.15, Mo93 2.26, Mo79 2.28, Mo76 2.29", "Mo93": "N64 2.02, N81 2.21, N88 2.26, F99 2.27", "H102": "N88 1.03"}, "bader_charges_e": {"Mo80": 0.7, "N81": -1.27, "N88": -1.4, "Mo93": 1.1, "H102": 0.35}, "moments_muB": {"cell": -0.17, "Mo80": -0.03, "N81": 0.0, "N88": 0.0, "Mo93": -0.03, "H102": 0.0}, "work_function_eV": 4.15, "d_band_centres_from_the_fermi_level_eV": {"Mo80": -0.44, "Mo93": -0.38}, "cell's_moment_by_method_muB": {"r²SCAN+rVV10": 0.2, "rev-vdW-DF2": 0.0, "RPBE": 0.0}, "dipole_e_Å": -0.01}, {"state": "the path's start", "is": "a minimum", "energy_eV": 0.23, "lengths_Å": {"N81–H102": 3.49, "N88–H102": 1.03, "N81–Mo80": 2.11, "N81–Mo93": 2.22}, "other_bonds_since_the_reactants": "Mo92–F101 formed, and Mo96–F101 parted"}, {"state": "saddle 1", "is": "a saddle", "energy_eV": 1.36, "lengths_Å": {"N81–H102": 2.88, "N88–H102": 1.03, "N81–Mo80": 2.63, "N81–Mo93": 2.14}, "angles_deg": {"N88–H102–N81": 79, "Mo80–N81–H102": 143, "Mo93–N81–H102": 67}, "imaginary_wavenumber_per_cm": 414, "stiff_vibrations_per_cm": [1516, 3335, 3398, 3480], "bonded_neighbours_Å": {"Mo80": "F97 2.22, N84 2.29, N81 2.63, Mo56 2.64, Mo72 2.66, Mo65 2.74", "N81": "H98 1.01, H100 1.02, Mo93 2.14, Mo79 2.58, Mo80 2.63", "N88": "H102 1.03, Mo92 2.14, Mo76 2.19, Mo93 2.21, Mo79 2.28", "Mo93": "N64 2.00, N81 2.14, N88 2.21, F99 2.21", "H102": "N88 1.03"}, "bader_charges_e": {"Mo80": 0.73, "N81": -1.26, "N88": -1.35, "Mo93": 1.15, "H102": 0.38}, "moments_muB": {"cell": -0.23, "Mo80": -0.04, "N81": 0.0, "N88": 0.0, "Mo93": -0.02, "H102": 0.0}, "work_function_eV": 4.1, "dipole_e_Å": 0.03, "other_bonds_since_the_reactants": "Mo79–N81, Mo80–F97 and Mo92–F101 formed, and Mo96–F101 parted"}, {"state": "intermediate 1", "is": "a minimum", "energy_eV": 0.86, "lengths_Å": {"N81–H102": 2.59, "N88–H102": 1.03, "N81–Mo80": 3.3, "N81–Mo93": 2.2}, "other_bonds_since_the_reactants": "Mo79–N81, Mo80–F97 and Mo92–F101 formed, and Mo96–F101 parted"}, {"state": "saddle 2", "is": "a saddle", "energy_eV": 1.98, "lengths_Å": {"N81–H102": 1.39, "N88–H102": 1.22, "N81–Mo80": 3.81, "N81–Mo93": 2.22}, "angles_deg": {"N88–H102–N81": 148, "Mo80–N81–H102": 114, "Mo93–N81–H102": 72}, "imaginary_wavenumber_per_cm": 1167, "stiff_vibrations_per_cm": [1475, 1570, 3431, 3513], "bonded_neighbours_Å": {"Mo80": "F97 2.17, N84 2.26, Mo65 2.61, Mo56 2.64, Mo72 2.69, Mo93 2.99", "N81": "H98 1.02, H100 1.02, Mo93 2.22, Mo79 2.60", "N88": "H102 1.22, Mo55 2.11, Mo76 2.11, Mo92 2.21, Mo79 2.27, Mo93 2.28", "Mo93": "N64 2.06, N81 2.22, N88 2.28, F99 2.11, Mo80 2.99", "H102": "N88 1.22, Mo79 2.10"}, "bader_charges_e": {"Mo80": 0.63, "N81": -1.27, "N88": -1.54, "Mo93": 1.07, "H102": 0.48}, "moments_muB": {"cell": 0.31, "Mo80": -0.01, "N81": 0.0, "N88": 0.0, "Mo93": 0.38, "H102": 0.0}, "work_function_eV": 4.06, "dipole_e_Å": 0.07, "other_bonds_since_the_reactants": "Mo55–N88, Mo79–N81, Mo79–H102, Mo80–F97 and Mo92–F101 formed, and Mo96–F101 parted"}, {"state": "the path's end", "is": "a minimum", "energy_eV": 0.4, "lengths_Å": {"N81–H102": 1.02, "N88–H102": 2.58, "N81–Mo80": 4.11, "N81–Mo93": 2.27}, "stiff_vibrations_per_cm": [1648, 1650, 3400, 3513, 3541], "bonded_neighbours_Å": {"Mo80": "F97 2.17, N84 2.27, Mo65 2.60, Mo56 2.62, Mo72 2.69, Mo93 3.10", "N81": "H98 1.02, H100 1.02, H102 1.02, Mo93 2.27", "N88": "Mo55 2.06, Mo93 2.11, Mo76 2.14, Mo79 2.16, Mo92 2.19", "Mo93": "N88 2.11, N64 2.11, N81 2.27, F99 2.15, Mo80 3.10", "H102": "N81 1.02"}, "bader_charges_e": {"Mo80": 0.6, "N81": -1.13, "N88": -1.47, "Mo93": 1.06, "H102": 0.43}, "moments_muB": {"cell": -0.54, "Mo80": -0.12, "N81": -0.01, "N88": 0.0, "Mo93": -0.41, "H102": 0.0}, "work_function_eV": 3.71, "dipole_e_Å": 0.35, "other_bonds_since_the_reactants": "Mo55–N88, Mo80–F97 and Mo92–F101 formed, and Mo96–F101 parted"}, {"state": "the surface after the step", "is": "a minimum", "bonded_neighbours_Å": {"Mo80": "F97 2.16, N84 2.30, Mo65 2.60, Mo56 2.60, Mo72 2.70, Mo93 3.07", "N88": "Mo93 2.08, Mo92 2.09, Mo55 2.17, Mo76 2.18, Mo79 2.18", "Mo93": "N64 1.99, N88 2.08, F99 2.08, Mo80 3.07"}, "bader_charges_e": {"Mo80": 0.6, "N88": -1.46, "Mo93": 1.04}, "moments_muB": {"cell": -0.19, "Mo80": -0.04, "N88": 0.0, "Mo93": -0.01}, "work_function_eV": 4.34, "cell's_moment_by_method_muB": {"r²SCAN+rVV10": 0.2, "rev-vdW-DF2": 0.0, "RPBE": 0.0}, "dipole_e_Å": -0.15, "other_bonds_since_the_reactants": "Mo55–N88, Mo80–F97 and Mo92–F101 formed, and Mo96–F101 parted"}, {"state": "the leaving gas", "is": "a molecule of NH₃", "lengths_Å": {"N81–H102": 1.01}, "stiff_vibrations_per_cm": [1670, 1671, 3473, 3593, 3594], "bonded_neighbours_Å": {"N81": "H100 1.01, H98 1.01, H102 1.01", "H102": "N81 1.01"}, "bader_charges_e": {"N81": -1.05, "H102": 0.35}, "homo_lumo_gap_eV": {"r²SCAN+rVV10": 6.23}}]}, "structures": {"about": "Positions in Å of the reacting groups and the atoms that hold them, with the vacuum along +z. The minima and saddles are r²SCAN+rVV10's. The slab is periodic in its plane, so two bonded atoms may be printed a cell apart.", "the path's start": "Mo55 -3.00 9.01 10.16; Mo56 0.00 12.02 10.25; N64 -1.50 10.52 10.11; Mo65 3.01 12.06 10.31; Mo72 -0.01 9.00 10.29; Mo76 -4.43 10.42 11.95; Mo79 -1.60 7.60 11.94; Mo80 1.39 10.44 11.85; N81 0.12 10.34 13.54; N84 3.04 8.98 12.37; N88 -2.99 9.06 13.08; Mo92 -4.37 7.64 12.25; Mo93 -1.59 10.43 12.12; Mo94 1.64 13.65 12.15; F97 1.19 13.22 13.95; H98 0.19 9.54 14.16; F99 -1.76 12.24 13.50; H100 0.10 11.19 14.10; H102 -3.05 9.01 14.11", "saddle 1": "Mo55 -2.97 8.98 10.16; Mo56 0.00 12.01 10.25; N64 -1.49 10.50 10.10; Mo65 3.03 12.03 10.30; Mo72 -0.01 8.99 10.28; Mo76 -4.46 10.46 11.94; Mo79 -1.56 7.76 12.09; Mo80 1.41 10.53 11.92; N81 -0.32 9.46 13.59; N84 3.05 8.98 12.37; N88 -3.11 9.13 13.04; Mo92 -4.38 7.61 12.22; Mo93 -1.56 10.38 12.10; Mo94 1.61 13.59 12.09; F97 1.48 12.08 13.50; H98 0.51 8.90 13.72; F99 -1.57 12.09 13.50; H100 -0.55 9.86 14.50; H102 -3.14 9.09 14.07", "saddle 2": "Mo55 -3.00 9.00 10.03; Mo56 -0.01 12.00 10.24; N64 -1.50 10.51 10.11; Mo65 3.02 12.02 10.29; Mo72 0.00 9.02 10.31; Mo76 -4.55 10.56 11.91; Mo79 -1.41 7.55 11.93; Mo80 1.51 10.60 11.87; N81 -1.38 9.21 13.93; N84 3.03 9.00 12.38; N88 -3.13 9.01 12.14; Mo92 -4.64 7.40 12.16; Mo93 -1.46 10.57 12.17; Mo94 1.59 13.59 12.08; F97 1.49 12.03 13.49; H98 -0.46 8.83 14.14; F99 -1.32 12.16 13.55; H100 -1.83 9.43 14.82; H102 -2.49 8.86 13.17", "the path's end": "Mo55 -3.01 9.01 9.98; Mo56 -0.02 11.99 10.25; N64 -1.50 10.52 10.10; Mo65 3.02 12.02 10.29; Mo72 -0.02 9.02 10.33; Mo76 -4.51 10.53 11.91; Mo79 -1.46 7.51 11.90; Mo80 1.51 10.60 11.87; N81 -1.65 9.79 14.37; N84 3.03 9.00 12.38; N88 -3.03 8.99 12.04; Mo92 -4.57 7.43 12.15; Mo93 -1.57 10.50 12.22; Mo94 1.59 13.60 12.07; F97 1.48 12.04 13.50; H98 -0.77 9.37 14.67; F99 -1.33 12.21 13.50; H100 -1.80 10.61 14.96; H102 -2.40 9.13 14.54"}, "notes_on_the_results": {"doubts": ["In r²SCAN+rVV10 this slab is slightly lower with weak magnetic moments, which may be an artefact of the functional.", "The search met a form of the surface 0.23 eV below the one that it began from, and energies count from the lower. A state that doesn't share that form may be too high by about as much.", "By the path's start F101 has already moved by over 1 Å, with Mo92–F101 formed, and Mo96–F101 parted. No saddle was located for that, and one may lie higher.", "The program warned of the electronic state or energy of the surface before the step (unconfirmed state).", "The program warned of the electronic state or energy of saddle 2 (unconfirmed state)."]}, "run_times": ["search for the lowest product with the learned potential PET-MAD and D3(BJ), 4 runs (98 to 102 atoms): 211 to 455 s each on 16 vCPUs (AMD EPYC).", "r²SCAN+rVV10 relaxation, with the learned potential PET-MAD choosing the steps (96 atoms): 303 s on 16 vCPUs (AMD EPYC).", "r²SCAN+rVV10 single point, with a search for lower electronic states (96 atoms): 7,326 s on 16 vCPUs (Intel Xeon).", "r²SCAN+rVV10 relaxation of a molecule in the DFT code, with the learned potential PET-MAD choosing the steps, 3 runs (2 to 4 atoms): 11 to 22 s each on 8 vCPUs (AMD EPYC, AMD EPYC 9755).", "r²SCAN+rVV10 single point of a molecule in the DFT code, with a search for lower electronic states, 3 runs (2 to 4 atoms): 17 to 24 s each on 8 vCPUs (AMD EPYC, AMD EPYC 9755).", "r²SCAN+rVV10 relaxation, with the learned potential PET-MAD choosing the steps, 23 runs (98 to 102 atoms): 653 to 8,237 s each on 32 vCPUs (AMD EPYC, AMD EPYC 9755, Intel Xeon, Intel Xeon 6975P-C).", "r²SCAN+rVV10 single point, with a search for lower electronic states, 28 runs (98 to 102 atoms): 812 to 4,994 s each on 32 vCPUs (AMD EPYC, AMD EPYC 9755, Intel Xeon, Intel Xeon 6975P-C).", "relaxations with the learned potential PET-MAD and D3(BJ), 3 runs (98 to 102 atoms): 191 to 467 s each on 8 vCPUs (AMD EPYC).", "search for the step's paths with the learned potential PET-MAD and D3(BJ) (102 atoms): 1,187 s on 16 vCPUs (AMD EPYC).", "starts for a second search with the learned potential PET-MAD and D3(BJ) (102 atoms): 282 s on 8 vCPUs (Intel Xeon).", "searches for saddles and their ends with a learned potential, and not DFT (102 atoms): 59 s on one shared H100.", "single points on a second search's paths with the learned potential PET-MAD and D3(BJ) (102 atoms): 135 s on 4 vCPUs (Intel Xeon).", "r²SCAN+rVV10 search for saddles and their ends in the DFT code, with the learned potential PET-MAD choosing the steps (102 atoms): 17,180 s on 32 vCPUs (AMD EPYC).", "first guesses at the step's saddles with the learned potential PET-MAD and D3(BJ) (102 atoms): 440 s on 16 vCPUs (AMD EPYC).", "relaxations with a learned potential, and not DFT (98 atoms): 13 s on one shared H100.", "checks of the proposed structures with the learned potential PET-MAD and D3(BJ) (102 atoms): 58 s on 8 vCPUs (AMD EPYC).", "rev-vdW-DF2 single point, with a search for lower electronic states, 2 runs (98 to 102 atoms): 468 to 493 s each on 32 vCPUs (AMD EPYC 9755).", "RPBE single point, with a search for lower electronic states, 2 runs (98 to 102 atoms): 508 to 519 s each on 32 vCPUs (AMD EPYC 9755).", "rev-vdW-DF2 single point of a molecule in the DFT code, with a search for lower electronic states (4 atoms): 18 s on 8 vCPUs (AMD EPYC 9755).", "RPBE single point of a molecule in the DFT code, with a search for lower electronic states (4 atoms): 12 s on 8 vCPUs (AMD EPYC 9755).", "rev-vdW-DF2 single points on 4 structures in the DFT code, with a search for lower electronic states (102 atoms): 2,046 s on 32 vCPUs (AMD EPYC 9755).", "RPBE single points on 4 structures in the DFT code, with a search for lower electronic states (102 atoms): 2,113 s on 32 vCPUs (AMD EPYC 9755).", "r²SCAN+rVV10 force constants by finite differences in the DFT code, 5 runs (98 to 102 atoms): 6,089 to 11,969 s each on 32 vCPUs (AMD EPYC, AMD EPYC 9755, Intel Xeon 6975P-C, Intel Xeon Platinum 8488C).", "r²SCAN+rVV10 force constants by finite differences in the DFT code (4 atoms): 86 s on 8 vCPUs (AMD EPYC 9755)."]}